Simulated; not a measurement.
{"material": "amorphous Al₅₀Mg₂₉Si₂₁ oxide", "family": "silicate glasses and oxynitrides", "design": {"base": "Al", "second": "Si", "second_percent": 21, "third": "Mg", "third_percent": 29, "fourth": null, "fourth_percent": 0, "nitrogen": 0}, "nominal_atomic_percent": {"Al": 20.33, "Mg": 11.79, "O": 59.35, "Si": 8.54}, "method": "One cell of this glass, which learned potentials quenched from the melt and DFT then relaxed. One cell's values scatter about the glass's. Springs kept the hot anions from pairing. So fast a quench leaves more disorder than a real glass has, and the composition may really crystallise or unmix. VASP then calculated the cells in r²SCAN+rVV10 at one k-point, without spin. A cell counts as relaxed if no force is over 0.15 eV/Å. A learned potential proposes how the ions follow a strain or a field, and directions in which it slides are pinned. That can leave one cell's modulus a fifth too high. The moduli are Voigt's averages, an upper bound. Neighbours are counted within 1.32 times the cation's usual distance to its three nearest anions, and their means are over the cations. The mean bond length averages each kind of bond's median. The formation energy is from the elements' crystals and molecules, whose runs had their own cutoff and k-meshes, with no correction. The electrons' responses are plain r²SCAN's. The spectrum is of independent electrons on a finer mesh, with the empty bands raised by HSE06's shift. Tauc's line is fitted where α is 30,000 to 200,000 per cm, and no gap is given where it ends well below the cells' lowest transitions. The index is at 633 nm, from ε∞ in a finite field, with that spectrum's dispersion.", "check_against_measurements": {"summary": "Against measurements on dense films and bulk glasses of oxides and oxynitrides, this method's mean error, and its root-mean-square error in a change, were: density 1% low and 5% (45 cases); Young's modulus 18% low and 21% (29 cases); index 1% high and 3% (34 cases); dielectric constant κ 3% low and 37% (76 cases); Tauc gap 13% low and 23% (31 cases, and 1 with no value). Over amorphous materials of all sorts, they were 1% high and 2% for 50 bond lengths, and 1% high and 13% for 53 coordination numbers. No formation energy or thermal conductivity was compared.", "properties": {"density": {"bar": "met", "least_change_taken_as_resolved": "12%"}, "Young's modulus": {"bar": "missed, with an error in a change of 21% (23% among films), against a bar of 11% and 64% for predicting no change", "least_change_taken_as_resolved": "26%"}, "refractive index": {"bar": "missed, with an error in a change of 4.1% among films, against a bar of 3.5% and 19% for predicting no change", "least_change_taken_as_resolved": "7%"}, "dielectric constant κ": {"bar": "missed, with an error in a change of 37% (45% among films), against a bar of 15% and 90% for predicting no change", "least_change_taken_as_resolved": "57%"}, "Tauc gap": {"bar": "missed, with an error in a change of 23%, against a bar of 9% and 39% for predicting no change", "least_change_taken_as_resolved": "26%"}, "mean bond length": {"bar": "missed, with an error in a change of 2.7% among films, against a bar of 2% and 22% for predicting no change", "least_change_taken_as_resolved": "4%"}, "mean coordination number": {"bar": "missed, with an error in a change of 13% (15% among films), against a bar of 10% and 69% for predicting no change", "least_change_taken_as_resolved": "17%"}}}, "atoms_in_the_cell": {"Al": 20, "Mg": 12, "O": 58, "Si": 8}, "density_g_per_cm3": 2.818, "youngs_modulus_gpa": 111.671, "mean_coordination": 4.275, "mean_bond_length_angstrom": 1.823, "formation_energy_ev_per_atom": -3.106, "static_dielectric_constant": 7.493, "refractive_index": 1.61, "tauc_gap_ev": 5.637, "bulk_modulus_gpa": 86.719, "shear_modulus_gpa": 43.439, "electronic_dielectric_constant": 2.556, "hse06_gap_between_levels_at_gamma_ev": 5.052, "failures": [], "structure_from_the_learned_potential": {"cubic_cell_side_angstrom": 10.551, "positions_angstrom": {"Al": [[3.84, 7.904, 1.517], [2.581, 0.45, 1.132], [7.937, 5.284, 10.124], [1.44, 7.444, 3.5], [7.656, 5.821, 2.355], [8.878, 3.491, 4.248], [0.241, 5.129, 3.09], [7.168, 6.509, 5.112], [1.639, 5.684, 6.105], [4.872, 4.754, 9.68], [8.138, 10.143, 8.91], [0.986, 3.56, 8.384], [1.803, 8.662, 10.326], [6.557, 8.747, 2.84], [0.074, 6.322, 9.046], [7.83, 6.942, 7.789], [2.44, 0.745, 4.484], [6.984, 4.029, 6.557], [5.326, 10.216, 8.342], [3.926, 3.633, 5.051]], "Mg": [[9.761, 7.696, 1.165], [2.164, 5.189, 0.489], [3.718, 7.407, 8.895], [9.778, 3.358, 1.181], [2.001, 2.961, 2.994], [6.992, 2.339, 9.581], [0.698, 2.67, 5.693], [4.077, 7.778, 4.807], [6.413, 7.788, 10.237], [7.847, 9.554, 6.083], [8.983, 0.406, 3.012], [4.772, 5.531, 6.732]], "O": [[5.644, 9.104, 4.286], [6.754, 5.599, 7.342], [5.38, 3.64, 6.019], [7.507, 7.26, 3.419], [0.802, 6.75, 7.492], [2.545, 2.943, 8.729], [6.271, 5.78, 9.941], [2.234, 8.702, 8.569], [0.757, 4.825, 9.628], [7.855, 4.746, 5.118], [4.022, 0.778, 8.352], [3.151, 9.379, 0.888], [0.904, 6.087, 4.53], [2.917, 7.075, 0.198], [9.017, 4.724, 2.738], [0.467, 6.743, 2.224], [10.058, 1.476, 1.636], [1.081, 4.185, 1.774], [8.046, 7.617, 6.194], [5.61, 8.098, 1.506], [8.224, 6.537, 0.839], [3.161, 7.515, 3.086], [3.402, 1.65, 0.255], [1.091, 10.343, 0.265], [5.708, 2.398, 1.938], [0.889, 4.263, 6.799], [3.906, 3.779, 3.249], [7.837, 8.406, 8.841], [6.189, 4.937, 2.374], [8.929, 5.956, 8.791], [10.321, 2.294, 8.078], [0.148, 3.521, 4.014], [9.505, 9.533, 1.648], [2.358, 1.011, 2.754], [0.815, 0.716, 5.176], [3.582, 10.204, 5.203], [5.585, 1.211, 4.346], [3.198, 5.079, 5.663], [9.237, 0.357, 9.939], [1.001, 9.022, 4.03], [9.166, 2.424, 5.719], [2.628, 7.617, 6.165], [0.373, 9.16, 6.612], [7.67, 2.848, 7.722], [8.605, 0.345, 7.347], [2.65, 2.417, 5.008], [9.136, 9.949, 4.686], [5.934, 10.196, 6.578], [0.303, 7.702, 10.11], [5.15, 8.602, 8.964], [4.135, 4.496, 0.769], [7.93, 2.169, 3.4], [8.215, 3.634, 10.545], [3.939, 5.59, 8.496], [7.013, 10.51, 2.526], [5.468, 6.602, 5.269], [5.14, 3.029, 9.324], [6.636, 0.407, 9.27]], "Si": [[1.534, 8.203, 7.193], [0.13, 9.801, 5.127], [5.172, 10.403, 5.155], [8.979, 1.957, 7.251], [4.997, 3.923, 2.063], [10.101, 0.158, 0.692], [6.508, 1.471, 3.009], [3.749, 2.056, 9.279]]}}, "structure_relaxed_by_dft": {"cubic_cell_side_angstrom": 10.534, "positions_angstrom": {"Al": [[3.838, 7.883, 1.514], [2.576, 0.447, 1.139], [7.925, 5.274, 10.099], [1.438, 7.431, 3.493], [7.644, 5.808, 2.345], [8.865, 3.489, 4.238], [0.245, 5.121, 3.087], [7.173, 6.495, 5.09], [1.64, 5.682, 6.102], [4.862, 4.745, 9.665], [8.129, 10.128, 8.893], [0.979, 3.555, 8.373], [1.806, 8.653, 10.314], [6.557, 8.734, 2.831], [0.074, 6.319, 9.031], [7.819, 6.924, 7.769], [2.429, 0.744, 4.489], [6.98, 4.011, 6.549], [5.313, 10.201, 8.329], [3.916, 3.627, 5.05]], "Mg": [[9.744, 7.687, 1.164], [2.153, 5.181, 0.486], [3.706, 7.392, 8.87], [9.768, 3.365, 1.181], [1.985, 2.954, 3.002], [6.985, 2.328, 9.581], [0.691, 2.664, 5.697], [4.077, 7.749, 4.799], [6.401, 7.779, 10.213], [7.826, 9.52, 6.075], [8.97, 0.418, 3.007], [4.779, 5.514, 6.722]], "O": [[5.639, 9.092, 4.272], [6.748, 5.571, 7.346], [5.378, 3.626, 6.002], [7.503, 7.249, 3.405], [0.813, 6.746, 7.484], [2.539, 2.952, 8.729], [6.257, 5.773, 9.934], [2.233, 8.706, 8.559], [0.746, 4.82, 9.617], [7.848, 4.74, 5.11], [4.009, 0.779, 8.336], [3.148, 9.361, 0.905], [0.906, 6.076, 4.525], [2.915, 7.062, 0.192], [9.006, 4.719, 2.734], [0.472, 6.728, 2.213], [10.05, 1.485, 1.638], [1.085, 4.175, 1.771], [8.054, 7.589, 6.175], [5.606, 8.084, 1.499], [8.217, 6.52, 0.834], [3.159, 7.493, 3.083], [3.395, 1.648, 0.262], [1.091, 10.331, 0.268], [5.687, 2.397, 1.921], [0.884, 4.264, 6.792], [3.893, 3.775, 3.252], [7.826, 8.393, 8.815], [6.174, 4.932, 2.374], [8.918, 5.948, 8.774], [10.325, 2.273, 8.04], [0.15, 3.514, 4.012], [9.478, 9.525, 1.643], [2.358, 1.005, 2.761], [0.799, 0.718, 5.164], [3.571, 10.189, 5.206], [5.57, 1.211, 4.332], [3.199, 5.078, 5.66], [9.216, 0.379, 9.923], [0.987, 9.005, 4.018], [9.145, 2.417, 5.701], [2.634, 7.617, 6.155], [0.359, 9.145, 6.601], [7.665, 2.835, 7.721], [8.594, 0.331, 7.326], [2.639, 2.414, 5.014], [9.1, 9.933, 4.675], [5.925, 10.177, 6.57], [0.304, 7.698, 10.094], [5.142, 8.58, 8.935], [4.117, 4.489, 0.764], [7.914, 2.174, 3.386], [8.205, 3.628, 10.534], [3.928, 5.574, 8.477], [6.995, 10.499, 2.507], [5.477, 6.6, 5.273], [5.136, 3.024, 9.314], [6.625, 0.401, 9.258]], "Si": [[1.535, 8.206, 7.183], [0.113, 9.785, 5.115], [5.162, 10.387, 5.147], [8.966, 1.941, 7.233], [4.978, 3.919, 2.059], [10.085, 0.168, 0.69], [6.494, 1.474, 2.994], [3.744, 2.056, 9.268]]}}, "run_times": ["melt and quench on the learned potential PET-MAD-S 1.6 (with VASP's single points, to correct its pressure), 6 runs (96 to 101 atoms): 6,703 to 12,867 s each on 4 vCPUs (AMD EPYC).", "r²SCAN+rVV10 relaxation in VASP, 6 runs (96 to 101 atoms): 179 to 670 s each on 16 vCPUs (AMD EPYC, Intel Xeon).", "r²SCAN response to a field in VASP, 4 runs (96 to 101 atoms): 696 to 1,174 s each on 16 vCPUs (AMD EPYC).", "r²SCAN+rVV10 force constants in VASP, 4 runs (96 to 101 atoms): 369 to 669 s each on 16 vCPUs (AMD EPYC, Intel Xeon).", "r²SCAN+rVV10 elastic constants in VASP, 6 runs (96 to 101 atoms): 582 to 1,274 s each on 16 vCPUs (AMD EPYC).", "HSE06 levels in VASP, 4 runs (96 to 101 atoms): 92 to 293 s each on 16 vCPUs (AMD EPYC).", "r²SCAN optical spectrum in VASP, 4 runs (96 to 101 atoms): 457 to 692 s each on 16 vCPUs (AMD EPYC, Intel Xeon)."]}